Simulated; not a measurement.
{"material": "I4/mcm Co₂B(101) on R-3m PdCoO₂(0001)", "family": "joints between two conductors", "design": {"substrate": "PdCoO2", "film": "Co2B", "fit": 1}, "method": "One abrupt interface between two stoichiometric slabs in vacuum, at 0 K, with the film strained to the substrate. Indices are on the axes of each space group's standard setting. Each crystal was relaxed beforehand in r²SCAN+rVV10 in VASP. The learned potential PET-MAD ranked its faces and endings, and with D3 chose the arrangement, and but for magnetic metals and some other magnets set the film's thinning and inner displacements and each slab's far face, which DFT holds as they are. r²SCAN+rVV10 in our DFT code (PAW, 480 eV, dipole correction) relaxed up to 6 Å on each side of the interface, and the same atoms of each slab alone, for up to three pairs of endings. The values are those of the pair with the highest work of separation less the cost of its two cuts, which is the potential's less what the bare slabs gain in DFT.", "check_against_measurements": {"summary": "The works were compared with published values for 30 pairs. The 6 pairs of solid elements, whose values rest on estimated surface energies, were 0.27 J/m² off (root mean square), but the 24 of a metal on a carbide, nitride or boride, mostly measured as liquid drops and then raised by 28% (the median by which the solid metals' calculated surface energies exceed their liquids' measured surface tensions), were 1.3 J/m² too high on average, and their differences hardly beat predicting none (1.15 against 1.26 J/m²). The work functions of 41 faces, nearly all of elements, were 0.31 eV off, and 0.11 eV too low on average. Works between other compounds, and the distance, are unchecked. About a fifth of the library was added after this comparison: most of its magnets, ordered alloys and semimetals, every crystal of over 24 atoms, and those with Pr, Nd or a noble gas.", "properties": {"work of separation": {"bar": "missed, with an error in a change of 1.18 J/m², against a bar of 0.45 and 1.44 for predicting no change", "least_change_taken_as_resolved": "1.45 J/m²"}, "contact potential": {"bar": "missed, with an error in a change of 0.41 eV, against a bar of 0.30 and 0.82 for predicting no change", "least_change_taken_as_resolved": "0.45 eV"}}}, "warnings": ["Nothing tests how far the two crystals would react in time, or whether this interface could be grown. Other faces, endings or oxygen contents can give very different values."], "substrate": {"formula": "PdCoO2", "space_group": "R-3m", "lattice_lengths_A": [2.817, 2.817, 17.74], "face": "(0001)", "cells_in_the_ending": 1, "outer_planes_before_relaxing": "Pd, O at 2.0 Å, Co at 3.0 Å", "on_the_relaxed_bare_face": "each element's outermost atom lies at a depth of 0.0 Å for Pd, 2.0 Å for O and 3.0 Å for Co", "bare_work_function_eV": 4.5}, "film": {"formula": "Co2B", "space_group": "I4/mcm", "lattice_lengths_A": [4.914, 4.914, 4.244], "face": "(101)", "cells_in_the_ending": 1, "outer_planes_before_relaxing": "CoB, Co at 0.5 Å, CoB at 1.7 Å, Co at 2.1 Å", "on_the_relaxed_bare_face": "each element's outermost atom lies at a depth of 0.0 Å for Co and 0.3 Å for B", "note": "The lattice lengths are the unstrained crystal's, and the bare levels the strained film's.", "bare_work_function_eV": 4.51}, "fit": "3 cells of Co₂B(101) on 7 of PdCoO₂(0001), with [010] along [10-10], in 48.1 Å² and 119 atoms; the film is strained by +1.2% and −0.7% in the plane and −0.3% along its normal", "values": {"work_of_separation_J_per_m2": 5.1, "shortest_distance_across_A": 2.1, "contact_potential_eV": 0.01}, "standard_errors": {}, "definitions": {"work_of_separation_J_per_m2": "The energy to part the interface into two relaxed slabs, with the film still strained.", "shortest_distance_across_A": "The shortest distance between an atom of the substrate and one of the film.", "contact_potential_eV": "The film's work function less the substrate's, on the bare faces that join."}, "search": ["the learned potential PET-MAD, with D3's dispersion, relaxed 32 placings of 2 pairs of endings, and has a work of separation of 4.71 J/m² for this one", "PdCoO₂ ends, before relaxing and in one cell of its face, in Pd, O at 2.0 Å, Co at 3.0 Å", "Co₂B ends, before relaxing and in one cell of its face, in CoB, Co at 0.5 Å, CoB at 1.7 Å, Co at 2.1 Å", "the potential has no spin, and was given Ni in place of Co", "in the search, ferromagnetic Co₂B kept its bulk's structure throughout"], "other_endings": [], "bonding": "shortest distance across 2.10 Å (B–Pd, the film's atom first); contacts within 1.17 times their covalent radii and 0.7 Å of both atoms' shortest: B–Pd 10.4 per nm² at 2.10–2.35 Å, Co–Pd 35.3 per nm² at 2.36–3.00 Å", "structure": {"cell_A": [[0.0, 4.879, 0.0], [-9.86, -2.44, 0.0], [0.0, 0.0, 35.84]], "symbols": "O Co O Pd O Co O Pd O Co O Pd O Co O Pd O Co O Pd O Co O Pd O Co O Pd O Co O Pd O Co O Pd O Co O Pd O Co O Pd O Co O Pd O Co O Pd O Co O Pd Co B Co Co B Co Co B Co Co B Co Co B Co Co B Co Co B Co Co B Co Co B Co Co B Co Co B Co Co B Co Co B Co Co B Co Co B Co Co B Co Co B Co Co B Co Co B Co Co B Co Co B Co", "substrate_atoms": 56, "positions_from_the_learned_potential_A": [[-7.04, 0.82, 7.07], [-8.45, 1.63, 7.93], [-9.86, -2.43, 8.92], [-9.86, -2.44, 10.88], [-9.85, -2.43, 12.87], [-7.04, 0.81, 13.85], [-8.46, 1.64, 14.78], [-8.61, 1.85, 16.87], [-4.22, 0.82, 7.07], [-5.63, 1.63, 7.93], [-7.04, 2.45, 8.92], [-7.04, 2.44, 10.88], [-7.04, 2.43, 12.88], [-4.23, 0.82, 13.83], [-5.64, 1.61, 14.81], [-5.79, 1.45, 16.99], [-5.63, 3.26, 7.07], [-7.04, -0.81, 7.93], [-8.45, 0.01, 8.92], [-8.45, 0.0, 10.88], [-8.44, 0.0, 12.88], [-5.64, 3.25, 13.84], [-7.03, -0.82, 14.81], [-6.86, -0.95, 16.9], [-1.41, 0.82, 7.07], [-2.82, 1.63, 7.93], [-4.22, 2.45, 8.92], [-4.22, 2.44, 10.88], [-4.24, 2.44, 12.87], [-1.41, 0.82, 13.83], [-2.82, 1.64, 14.78], [-2.87, 1.71, 16.93], [-2.82, 3.26, 7.07], [-4.23, -0.81, 7.93], [-5.63, 0.01, 8.92], [-5.63, 0.0, 10.88], [-5.64, -0.01, 12.88], [-2.82, 3.25, 13.8], [-4.21, -0.81, 14.75], [-4.12, -0.66, 16.78], [-8.45, -1.62, 7.07], [-9.86, -0.81, 7.93], [-1.41, 2.45, 8.92], [-1.41, 2.44, 10.88], [-1.4, 2.44, 12.87], [-8.45, -1.62, 13.84], [-9.85, -0.81, 14.79], [-9.81, -0.68, 16.95], [-9.86, 0.82, 7.07], [-1.41, 4.07, 7.93], [-2.82, 0.01, 8.92], [-2.81, 0.0, 10.88], [-2.82, 0.01, 12.87], [-9.85, 0.81, 13.82], [-1.42, 4.06, 14.73], [-1.42, 3.96, 16.75], [-9.19, -2.02, 28.77], [-7.85, -0.4, 28.51], [-9.8, 0.42, 28.25], [-7.79, 1.22, 27.17], [-6.45, -0.4, 26.91], [-8.4, -1.22, 26.65], [-9.67, 0.42, 25.57], [-1.76, 2.04, 25.31], [-7.0, 0.42, 25.05], [-8.26, -1.22, 23.97], [-0.35, 2.04, 23.71], [-8.88, 1.22, 23.45], [-6.86, 0.42, 22.37], [-8.81, -0.4, 22.11], [-0.9, 2.86, 21.85], [-8.74, 1.22, 20.77], [-7.41, -0.4, 20.51], [-9.36, -1.22, 20.25], [-0.77, 2.86, 19.17], [-6.0, -0.4, 18.91], [-7.95, 0.42, 18.64], [-2.62, 2.86, 28.77], [-1.28, 4.48, 28.51], [-3.23, 0.42, 28.25], [-1.21, 1.22, 27.17], [-9.74, 2.04, 26.91], [-1.83, 3.66, 26.65], [-3.1, 0.42, 25.57], [-5.05, -0.4, 25.31], [-0.42, 0.42, 25.05], [-1.69, 3.66, 23.97], [-3.64, -0.4, 23.71], [-2.31, 1.22, 23.45], [-0.29, 0.42, 22.37], [-2.24, -0.4, 22.11], [-4.19, 0.42, 21.85], [-2.17, 1.22, 20.77], [-0.83, 4.48, 20.51], [-2.78, 3.66, 20.25], [-4.05, 0.42, 19.17], [-9.29, 2.04, 18.91], [-1.38, 0.42, 18.64], [-5.9, 0.42, 28.77], [-4.57, 2.04, 28.51], [-6.52, 2.86, 28.25], [-4.5, 3.66, 27.17], [-3.16, 2.04, 26.91], [-5.11, 1.22, 26.65], [-6.38, 2.86, 25.57], [-8.33, 2.04, 25.31], [-3.71, 2.86, 25.05], [-4.98, 1.22, 23.97], [-6.93, 2.04, 23.71], [-5.59, -1.22, 23.45], [-3.57, 2.86, 22.37], [-5.52, 2.04, 22.11], [-7.47, 2.86, 21.85], [-5.46, -1.22, 20.77], [-4.12, 2.04, 20.51], [-6.07, 1.22, 20.25], [-7.34, 2.86, 19.17], [-2.72, 2.04, 18.91], [-4.67, 2.86, 18.64]], "relaxed_positions_A": [[-7.04, 0.82, 7.07], [-8.45, 1.63, 7.93], [-9.86, -2.43, 8.92], [-9.86, -2.44, 10.88], [-9.86, -2.44, 12.87], [-7.03, 0.82, 13.84], [-8.46, 1.64, 14.8], [-8.51, 1.82, 16.91], [-4.22, 0.82, 7.07], [-5.63, 1.63, 7.93], [-7.04, 2.45, 8.92], [-7.04, 2.44, 10.88], [-7.04, 2.44, 12.87], [-4.22, 0.82, 13.84], [-5.63, 1.63, 14.83], [-5.71, 1.53, 17.11], [-5.63, 3.26, 7.07], [-7.04, -0.81, 7.93], [-8.45, 0.01, 8.92], [-8.45, 0.0, 10.88], [-8.44, 0.01, 12.87], [-5.63, 3.25, 13.83], [-7.04, -0.81, 14.76], [-6.93, -0.87, 16.82], [-1.41, 0.82, 7.07], [-2.82, 1.63, 7.93], [-4.22, 2.45, 8.92], [-4.22, 2.44, 10.88], [-4.22, 2.44, 12.87], [-1.4, 0.82, 13.84], [-2.81, 1.63, 14.82], [-2.77, 1.67, 16.98], [-2.82, 3.26, 7.07], [-4.23, -0.81, 7.93], [-5.63, 0.01, 8.92], [-5.63, 0.0, 10.88], [-5.63, 0.0, 12.88], [-2.81, 3.25, 13.82], [-4.21, -0.81, 14.76], [-4.21, -0.71, 16.81], [-8.45, -1.62, 7.07], [-9.86, -0.81, 7.93], [-1.41, 2.45, 8.92], [-1.41, 2.44, 10.88], [-1.4, 2.44, 12.87], [-8.45, -1.62, 13.82], [-9.84, -0.81, 14.8], [-9.76, -0.65, 16.94], [-9.86, 0.82, 7.07], [-1.41, 4.07, 7.93], [-2.82, 0.01, 8.92], [-2.81, 0.0, 10.88], [-2.81, 0.01, 12.87], [-9.85, 0.82, 13.83], [-1.41, 4.06, 14.77], [-1.38, 4.04, 16.85], [-8.96, -1.92, 28.79], [-7.63, -0.31, 28.53], [-9.58, 0.52, 28.27], [-7.56, 1.31, 27.19], [-6.22, -0.31, 26.93], [-8.17, -1.13, 26.67], [-9.44, 0.52, 25.59], [-1.53, 2.13, 25.33], [-6.77, 0.52, 25.07], [-8.04, -1.13, 23.99], [-0.13, 2.13, 23.73], [-8.65, 1.31, 23.47], [-6.62, 0.53, 22.37], [-8.57, -0.31, 22.12], [-0.67, 2.96, 21.87], [-8.53, 1.32, 20.79], [-7.23, -0.35, 20.59], [-9.14, -1.13, 20.24], [-0.56, 2.97, 19.17], [-5.7, -0.33, 18.55], [-7.66, 0.46, 18.77], [-2.39, 2.95, 28.79], [-1.05, 4.57, 28.53], [-3.0, 0.52, 28.27], [-0.98, 1.31, 27.19], [-9.51, 2.13, 26.93], [-1.6, 3.75, 26.67], [-2.87, 0.52, 25.59], [-4.82, -0.31, 25.33], [-0.19, 0.52, 25.07], [-1.46, 3.75, 23.99], [-3.41, -0.31, 23.73], [-2.08, 1.31, 23.47], [-0.06, 0.52, 22.39], [-2.02, -0.31, 22.15], [-3.97, 0.51, 21.86], [-1.95, 1.32, 20.83], [-0.59, 4.57, 20.53], [-2.56, 3.77, 20.28], [-3.81, 0.44, 19.08], [-9.09, 2.12, 18.92], [-1.14, 0.53, 18.76], [-5.68, 0.52, 28.79], [-4.34, 2.13, 28.53], [-6.29, 2.95, 28.27], [-4.27, 3.75, 27.19], [-2.93, 2.13, 26.93], [-4.89, 1.31, 26.67], [-6.15, 2.95, 25.59], [-8.1, 2.13, 25.33], [-3.48, 2.95, 25.07], [-4.75, 1.31, 23.99], [-6.7, 2.13, 23.73], [-5.36, -1.13, 23.47], [-3.36, 2.95, 22.4], [-5.29, 2.13, 22.08], [-7.24, 2.94, 21.87], [-5.26, -1.11, 20.75], [-3.86, 2.11, 20.57], [-5.82, 1.26, 20.16], [-7.12, 2.96, 19.11], [-2.48, 2.16, 19.0], [-4.41, 2.83, 18.79]], "largest_force_eV_per_A": 0.074}, "run_times": ["structure search with the learned potential PET-MAD and D3 (119 atoms): 251 s on 16 vCPUs (AMD EPYC).", "r²SCAN+rVV10 relaxation of a slab in our DFT code, 4 runs (56 to 119 atoms): 42 to 3,779 s each on 16 vCPUs (AMD EPYC, Intel Xeon).", "r²SCAN+rVV10 single point of a slab in our DFT code (119 atoms): 681 s on 60 vCPUs (AMD EPYC).", "r²SCAN+rVV10 single point of a slab in our DFT code, 2 runs (56 to 63 atoms): 69 to 100 s each on 16 vCPUs (AMD EPYC)."]}